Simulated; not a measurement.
{"formula": "La2HfRh4Ge3", "space_group": "P-4m2", "property": "relaxed structure and formation energy", "method": {"name": "r²SCAN", "program": "dft", "known_error": "On alloys and other crystals with few anions or none in our tests, it missed measured formation enthalpies by 0.05 eV per atom and volumes by 1.5% on average. Its competing phases and elements may have used any of our builds. Put on one zero, their energies agreed within 0.13 meV per atom in nine of ten, but about one magnetic run in fifty ended in another state."}, "notes": ["A learned potential took the relaxation's first steps, and DFT finished it. No distortion of lower symmetry was looked for, except any that an order of spins or orbitals brings, so the crystal may be unstable against one.", "The values with spin–orbit coupling rest on a further run, with no atom moved. All the others leave it out.", "The hull is built from a list of measured and predicted phases of these elements, in the same method. Most of those were relaxed by a learned potential and then loosely by DFT, which in a few left the potential's cell as it was.", "In our tests the cohesive energies of 22 transition metals missed by 0.4 eV per atom on average, and a compound carries its elements' errors in proportion.", "The states at the Fermi level are averaged over about 0.1 eV.", "A label such as Rh1 counts that element's sites, in the structure's order.", "The formation energy is relative to double hcp La, hcp Hf, fcc Rh and diamond Ge.", "Our list of phases has no other structure of this formula, so none was compared."], "values": {"formation_energy_eV_per_atom": -0.963, "energy_above_hull_meV_per_atom": 16, "cohesive_energy_eV_per_atom": 5.73, "band_gap_eV": 0.0, "states_at_fermi_level_per_eV_per_atom": 0.44, "unenhanced_sommerfeld_coefficient_mJ_per_K2_per_mol_of_atoms": 1.03, "density_g_per_cm3": 9.39, "volume_Å3_per_atom": 19.21, "magnetic_order": "none", "formation_energy_with_spin_orbit_eV_per_atom": -0.963, "band_gap_with_spin_orbit_eV": 0.0, "states_at_fermi_level_with_spin_orbit_per_eV_per_atom": 0.44, "dimensions_of_bonding": 3, "is_polar": false, "nearest_neighbours_Å": {"Rh–Ge": 2.49, "Hf–Rh": 2.63, "La–Ge": 3.23}, "neighbours": {"La": "6 Ge (4 at 3.23 and 2 at 3.54 Å), 8 Rh (4 at 3.23 and 4 at 3.33 Å) and 2 Hf at 3.54 Å [1 more Ge at 3.92 Å]", "Hf": "4 Rh at 2.63 Å, 4 Ge at 2.97 Å and 4 La at 3.54 Å [distorted cuboctahedron]", "Rh1 and Rh2": "4 Ge at 2.49 Å, 4 Rh at 2.97 Å and 4 La at 3.33 Å", "Rh3": "3 Ge (1 at 2.53 and 2 at 2.63 Å), 2 Hf at 2.63 Å and 4 La at 3.23 Å", "Ge1": "4 Rh at 2.63 Å, 4 Hf at 2.97 Å and 4 La at 3.54 Å [distorted cuboctahedron]", "Ge2": "5 Rh (4 at 2.49 and 1 at 2.53 Å) and 4 La at 3.23 Å"}, "shortest_distances_of_other_pairs_Å": {"Ge–Ge": 3.98}, "lowest_mixture_of_other_formulas": [{"formula": "La3Rh4Ge4", "space_group": "Immm", "share_of_atoms": 0.733, "formation_energy_eV_per_atom": -0.993, "structure_is_from": "the Materials Project"}, {"formula": "Hf2Rh3", "space_group": "C2/m", "share_of_atoms": 0.167, "formation_energy_eV_per_atom": -0.948, "structure_is_by_analogy": true}, {"formula": "HfRhGe", "space_group": "Pnma", "share_of_atoms": 0.1, "formation_energy_eV_per_atom": -0.935, "structure_is_from": "the Materials Project"}], "energy_above_that_mixture_meV_per_atom": 16}, "structure": {"cell": {"a": 4.204, "c": 10.868}, "sites": [["La", "2g", 0, 0.5, 0.2618], ["Hf", "1a", 0, 0, 0], ["Rh", "1c", 0.5, 0.5, 0.5], ["Rh", "1d", 0, 0, 0.5], ["Rh", "2g", 0, 0.5, 0.8544], ["Ge", "1b", 0.5, 0.5, 0], ["Ge", "2g", 0, 0.5, 0.6221]], "relaxed_in": "r²SCAN", "before_relaxation": {"source": "a calculated one from the Alexandria database", "space_group": "P-4m2", "cell": {"a": 4.223, "c": 10.938}, "sites": [["La", "2g", 0, 0.5, 0.2615], ["Hf", "1a", 0, 0, 0], ["Rh", "1c", 0.5, 0.5, 0.5], ["Rh", "1d", 0, 0, 0.5], ["Rh", "2g", 0, 0.5, 0.8545], ["Ge", "1b", 0.5, 0.5, 0], ["Ge", "2g", 0, 0.5, 0.6229]]}}, "notes_on_the_results": {"notes": ["No lower state came from starting with parallel spins."]}, "run_times": {"relaxation_and_ground_state": ["The learned potential PET-MAD, first guess at the structure, which DFT may not use (10 atoms): 15 s on 4 vCPUs (AMD EPYC).", "r²SCAN single point, 5 runs (10 atoms): from 12 s (196 k-points, light settings) to 28 s (196 k-points, spin-polarised, light settings) on 4 vCPUs (AMD EPYC), summing to 1.8 min.", "r²SCAN relaxation (10 atoms, 196 k-points, 5 steps): 30 s on 4 vCPUs (AMD EPYC).", "r²SCAN single point with band energies (10 atoms, 256 k-points, bands at 115 k-points): 15 s on 16 vCPUs (AMD EPYC).", "r²SCAN single point with density of states (10 atoms, 147 k-points, 1,176-point k-mesh for the density of states): 12 s on 16 vCPUs (AMD EPYC).", "r²SCAN+SOC single point with density of states (10 atoms, 147 k-points, 1,176-point k-mesh for the density of states): 31 s on 16 vCPUs (AMD EPYC).", "Together these used 26 vCPU-minutes."]}}